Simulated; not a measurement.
{"formula": "Sc3Ni20B6", "space_group": "Fm-3m", "property": "vacancy", "of": {"defect": "Sc vacancy", "site": ["Sc", "4a", 0, 0, 0], "charge": 0}, "method": {"name": "r²SCAN supercell, relaxed in a fixed cell", "program": "dft", "known_error": "In 25 pure metals the vacancy's energy was 0.3 eV from the measured one on average and up to 1.1 eV off; no alloy or metallic compound was checked, and of magnetic compounds only two oxides, whose O vacancies were 0.3 and 0.9 eV too high."}, "notes": ["It is in a supercell of 116 atoms that repeats every 10.5 Å.", "In the compound the chemical potential of Sc is at most its element's, and wherever it is lower, the vacancy costs less by as much.", "An element's sites are numbered in the order in which the structure lists them."], "values": {"formation_energy_with_its_atom_put_in_its_element_eV": 2.84, "the_same_with_no_atom_moved_eV": 3.46, "element_as": "hcp Sc (space group P6_3/mmc, ferromagnetic in r²SCAN, unlike the real metal; the moments lower that metal by about 40 meV per Sc atom)", "change_of_net_moment_muB": 0.0}, "structure": {"cell": {"a": 10.541}, "sites": [["Sc", "4a", 0, 0, 0], ["Sc", "8c", 0.25, 0.25, 0.25], ["Ni", "32f", 0.3858, 0.3858, 0.3858], ["Ni", "48h", 0, 0.1717, 0.1717], ["B", "24e", 0.2677, 0, 0]], "relaxed_in": "r²SCAN", "starting_structure": "a calculated one from the Materials Project"}, "ground_state": {"method": "r²SCAN", "program": "dft", "energy_above_hull_meV_per_atom": 0, "magnetic_order": "none"}, "notes_on_the_results": {"notes": ["Of the sites that DFT relaxed, the cheapest is Sc1.", "Relaxing moves the nearest atoms: 12 Ni by 0.10 Å inwards; 6 B by 0.03 Å outwards.", "A learned potential (PET-OMat) gave DFT its first guess, and found no other low minimum by pushing the atoms around this vacancy. A further site was relaxed only with that potential, which puts Sc2 higher, though it can misrank them."]}, "run_times": {"this_property": ["Choice of a supercell: 2 s on 16 vCPUs (AMD EPYC).", "The learned potential PET-OMat, relaxations of a supercell with a vacancy (115 atoms, 2 defect positions): 65 s on 16 vCPUs (AMD EPYC).", "r²SCAN relaxation in a fixed cell, 2 runs (3×3×3 k-mesh, 4 steps): 34 s (116 atoms) and 43 s (115 atoms) on 16 vCPUs (AMD EPYC).", "r²SCAN single point, 5 runs: from 13 s (29 atoms, 8×8×8 k-mesh) to 89 s (115 atoms, 128 k-points) on 16 vCPUs (AMD EPYC), summing to 4.4 min.", "r²SCAN single point (29 atoms, 108 k-points): 18 s on 4 vCPUs (AMD EPYC).", "Together these used 1.8 vCPU-hours.", "Its runs, timed or not, include those on the perfect crystal, but not any shared ones behind its element's energy."]}}